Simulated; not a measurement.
{"formula": "Ca2LuSe3", "space_group": "P-3m1", "property": "electric field gradients and quadrupole couplings", "method": {"name": "r²SCAN", "program": "dft", "known_error": "In our tests on 74 crystals, 83 quadrupole couplings of various elements lay typically 10% from the measured ones, and within 25% four times in five, though small ones can be far off."}, "notes": ["The gradients are for atoms at rest. Vzz is the tensor's principal value of largest size. A coupling is the size of eQVzz/h, for the isotope's tabulated quadrupole moment Q (Stone, IAEA, INDC(NDS)-0833, 2021). A site's number counts its element's sites in the structure's order.", "Spin–orbit coupling is left out, which can move the gradients at and beside Lu. In our tests it moved some heavy elements' by next to nothing, and Bi's in Bi₂Se₃ by over half."], "caution": "Some of these results are doubtful; see the notes after them.", "structure": {"cell": {"a": 4.089, "c": 10.122}, "sites": [["Ca", "2d", "1/3", "2/3", 0.3304], ["Lu", "1a", 0, 0, 0], ["Se", "1b", 0, 0, 0.5], ["Se", "2d", "1/3", "2/3", 0.8435]], "relaxed_in": "r²SCAN", "starting_structure": "a calculated one from the Open Quantum Materials Database"}, "values": {"sites": {"Ca": {"Vzz_1e21_V_per_m2": -0.16, "asymmetry": 0.0, "Vzz_axis": "along c", "isotope": "43Ca", "quadrupole_coupling_size_MHz": 0.159, "highest_NQR_line_MHz": 0.034}, "Lu": {"Vzz_1e21_V_per_m2": 0.07, "asymmetry": 0.0, "isotope": "175Lu", "quadrupole_coupling_size_MHz": 5.7, "highest_NQR_line_MHz": 1.22}, "Se1": {"Vzz_1e21_V_per_m2": 2.38, "asymmetry": 0.0}, "Se2": {"Vzz_1e21_V_per_m2": -1.5, "asymmetry": 0.0}}}, "ground_state": {"method": "r²SCAN", "program": "dft", "energy_above_hull_meV_per_atom": 18, "magnetic_order": "none"}, "notes_on_the_results": {"notes": ["At Lu, Se1 and Se2, a coarser mesh of k-points may change the gradient by up to a quarter, or by 0.04 × 10²¹ V/m² where it is small."]}, "run_times": {"this_property": ["r²SCAN single point with electric field gradients (6 atoms, 3,087 k-points): 21 s on 16 vCPUs (Intel Xeon).", "r²SCAN single point with electric field gradients (6 atoms, 1,701 k-points): 22 s on 4 vCPUs (Intel Xeon).", "Together these used 7.1 vCPU-minutes."]}}